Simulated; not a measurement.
{"film": "amorphous In–Ga–Zn oxide (In:Ga:Zn = 1:2:1)", "defect": "one H in an oxygen vacancy", "method": "Plane-wave PAW DFT in VASP 6.6.1, with the potentials In_d, Ga_d_GW, Zn, O and H, at 450 eV, in a periodic amorphous cell of about 72 metal atoms, made self-consistent at the one k-point (¼, ¼, ¼). Each run begins with a rough one in PBEsol, which in a charged cell gives a BRMIX warning, as it starts from neutral atoms. Every run is a single point at a structure that r²SCAN relaxed in our DFT code, in a cell that a learned potential had quenched. A defect's structure is a minimum from a search about one site. It needn't be the lowest there, nor its charge the stable one. The cell has one defect for about 100 O, and a uniform background cancels any charge. Its O are matched to the perfect film's by the least movement, which also names any vacant site, and a distance from the defect is from the nearest of that site and its H. r²SCAN and LAK are meta-GGAs, and HSE06 is a screened hybrid. A hyperfine coupling, as ESR or ENDOR sees it, is between the cell's one unpaired electron and a nucleus, with the atoms at rest, scalar relativity and no spin–orbit coupling. It has an isotropic (Fermi contact) part and a dipolar one, and its principal values include both. The core's polarisation is included for O, and left out for the metals. The nuclear g-factors are 5.586 for ¹H, −0.758 for ¹⁷O, 1.231 for ¹¹⁵In, 1.344 for ⁶⁹Ga and 0.350 for ⁶⁷Zn, from PySCF's table. An atom's spin is that within its own sphere, so the atoms' spins add up to less than one, and H's small sphere holds only about 37% of a neutral H atom's. The spread is the share of the atoms over which the spin lies, by the participation ratio of their spins' sizes. The pattern's standard deviation is that in field of all the ESR lines together, resolved splittings included, from the couplings of all the cell's In, Ga and H, taken as those isotopes, over all directions, at a g of 2 and in a much greater field. It isn't one line's width, and where one nucleus gives most of it, ESR may see separate lines. In, Ga and Zn count as bonded to O within 2.65, 2.35 and 2.5 Å, and to H within 2.45, 2.2 and 2.25, and H to O within 1.3.", "film's_making": "The film is modelled by 8 cubic, periodic and stoichiometric cells of 171 atoms, with no surface and no hydrogen of their own. A learned potential cooled each from a melt, at 10 K/ps from 1,900 to 700 K, at no pressure. r²SCAN relaxed the cells to zero pressure, though a cube keeps a shear stress of about 1 GPa, and aged them: it put a vacancy (neutral, and +2) or a proton at each O, or a hydride beside each metal atom, relaxed, undid that and relaxed again, and kept any form that was over 0.04 eV lower with no O–O or metal–metal bond. A wider search can still find lower ones. A sputtered or ALD film isn't made so, and its structure may differ.", "known_errors": "Such a form is almost never the stable one, and many sites have none. Of about 2,100, 99% lay over the mean of the two neighbouring charges in HSE06, and a neutral H atom by 1.7 to 3.2 eV. In eight small radicals in r²SCAN, each element's largest principal values were on average within 3% of those of PySCF with all electrons. In another, whose spin lies in a p orbital of O, r²SCAN's isotropic part there was 50% too large, and HSE06's 4%. At a Zn with spin in its d shell, the core's term that is left out can exceed the isotropic coupling. In six defects' cells in r²SCAN, four k-points moved the largest isotropic coupling by at most 3%, though in three the gap closed, so a larger cell, which wasn't tried, might not hold the electron so. LAK's and HSE06's values are at r²SCAN's structure, and would differ at their own. No second code has repeated a film.", "lab_check": "Against the largest principal values at ten nuclei, of interstitial Zn in ZnSe, H in CaF₂, muonium in MgO and the radicals ZnH, GaO and InO, HSE06's median miss was 5%, with eight within 30%, which passes our bars of 15% and three quarters. r²SCAN's was 5%, and LAK's 6%. But the only Ga and In among them, in GaO and InO, were 46 and 68% too small in HSE06, 30 and 44% in r²SCAN, and 10 and 12% in LAK. We found no measured coupling of a vacancy, or in a film.", "series": "Hyperfine couplings: single H atoms in oxygen vacancies in amorphous In–Ga–Zn oxide (In:Ga:Zn = 1:2:1)", "cell": {"name": "cell 5, site 163", "atoms_with_no_defect": "In18 Ga36 Zn18 O99", "side_Å": 13.03, "film's_density_g/cm³": 5.66}, "charge": "0", "hydrogen_is": "H on metal", "metals_about_the_vacant_site_in_the_perfect_film": "InGaZn", "atoms_within_4_Å_of_the_defect_or_described_below,_by_their_numbers_in_this_cell,_xyz_in_Å": "the vacant site: -0.97 1.39 -0.06; H 170: 0.00 0.00 0.00; Zn 61: 1.21 -0.64 0.98; Ga 42: -2.51 0.58 0.34; In 12: 1.00 0.83 -1.54; Zn 59: -0.80 3.53 0.09; O 156: 0.81 2.84 -0.72; O 113: -2.91 0.96 -1.54; O 145: 1.90 -1.02 -1.61; O 100: 2.35 1.07 1.04; O 114: -2.45 -1.23 0.62; O 111: -0.39 0.28 -3.04; Zn 68: 0.90 -2.65 -1.38; Ga 25: -1.91 1.33 -3.11; O 115: 0.13 -2.44 2.08; O 169: 1.17 -0.24 2.99; O 122: -3.69 1.15 1.72; O 140: -1.52 4.05 1.76; Zn 57: -1.67 -1.77 2.30; O 74: 2.83 -1.89 0.86; O 165: -0.44 -3.48 -0.33; O 141: -1.39 3.13 -3.23; Ga 26: 2.44 2.78 0.40; O 86: -1.69 4.88 -1.10; Zn 62: -0.31 0.81 3.81; Zn 58: 3.61 -1.22 -0.93; O 155: 0.39 2.56 3.44; In 15: -1.21 6.07 2.09", "about_this_form": ["A wider search in r²SCAN has since found a lower form at this site and charge.", "The perfect film here is a lower form of the cell, to which the search for this defect led."], "electrons": "one more than O²⁻, OH⁻, H⁻ and H₂ need", "spin's_spread": {"r²SCAN": 0.03, "LAK": 0.031, "HSE06": 0.026}, "atom_with_the_most_spin_in_its_sphere": {"r²SCAN": "Ga 42", "LAK": "Ga 42", "HSE06": "Ga 42"}, "nuclei,_which_are_any_H_and_the_atoms_with_the_most_spin_or_contact_density": [{"nucleus": "¹H of atom 170", "neighbours_(and_how_many_O_each_metal_has)": "Zn at 1.68 Å (4 O), In at 2.02 Å (4 O); nearest O at 2.69 and 2.78 Å", "spin_in_s,_p_and_d": {"r²SCAN": "0.011 0.001 0.000", "LAK": "0.011 0.001 0.000", "HSE06": "0.009 0.001 0.000"}, "isotropic_coupling_MHz": {"r²SCAN": 45.3, "LAK": 44.3, "HSE06": 35.6}, "principal_values_MHz": {"r²SCAN": [40.3, 41.0, 54.5], "LAK": [39.4, 40.1, 53.5], "HSE06": [30.3, 30.9, 45.5]}}, {"nucleus": "⁶⁹Ga of atom 42", "neighbours": "O at 1.84, 1.90 and 1.96 Å; nearest metal Zn at 3.18 Å", "from_the_defect_Å": 1.79, "in_the_perfect_film": "O at 1.82, 1.83, 1.90 and 1.94 Å; nearest metal Ga at 3.23 Å", "moved_from_there_Å": 0.21, "spin_in_s,_p_and_d": {"r²SCAN": "0.145 0.095 0.004", "LAK": "0.148 0.093 0.002", "HSE06": "0.151 0.097 0.007"}, "isotropic_coupling_MHz": {"r²SCAN": 2864, "LAK": 2957, "HSE06": 2943}, "principal_values_MHz": {"r²SCAN": [2804, 2804, 2986], "LAK": [2891, 2892, 3087], "HSE06": [2879, 2880, 3069]}}, {"nucleus": "¹⁷O of atom 113", "neighbours_(and_how_many_O_each_metal_has)": "Ga at 1.89 Å (4 O), Ga at 1.90 Å (4 O), Ga at 1.96 Å (3 O)", "from_the_defect_Å": 2.48, "in_the_perfect_film": "Ga at 1.87 Å (4 O), Ga at 1.90 Å (4 O), Ga at 1.94 Å (4 O)", "moved_from_there_Å": 0.3, "spin_in_s,_p_and_d": {"r²SCAN": "0.012 0.057 0.000", "LAK": "0.012 0.063 0.000", "HSE06": "0.013 0.055 0.000"}, "isotropic_coupling_MHz": {"r²SCAN": -112, "LAK": -113, "HSE06": -115}, "principal_values_MHz": {"r²SCAN": [-101, -101, -135], "LAK": [-101, -101, -136], "HSE06": [-103, -103, -138]}}, {"nucleus": "¹⁷O of atom 122", "neighbours_(and_how_many_O_each_metal_has)": "Ga at 1.83 Å (4 O), Ga at 1.90 Å (3 O), In at 2.22 Å (6 O)", "from_the_defect_Å": 3.27, "in_the_perfect_film": "Ga at 1.83 Å (4 O), Ga at 1.90 Å (4 O), In at 2.28 Å (6 O)", "moved_from_there_Å": 0.18, "spin_in_s,_p_and_d": {"r²SCAN": "0.010 0.052 0.000", "LAK": "0.010 0.058 0.000", "HSE06": "0.010 0.050 0.000"}, "isotropic_coupling_MHz": {"r²SCAN": -92, "LAK": -91, "HSE06": -93}, "principal_values_MHz": {"r²SCAN": [-81, -82, -113], "LAK": [-81, -81, -113], "HSE06": [-82, -82, -114]}}, {"nucleus": "⁶⁷Zn of atom 59", "neighbours": "O at 1.90, 1.93 and 2.01 Å; nearest metal Ga at 3.18 Å", "from_the_defect_Å": 2.15, "in_the_perfect_film": "O at 1.92, 1.99, 2.00 and 2.07 Å; nearest metal In at 3.12 Å", "moved_from_there_Å": 0.17, "spin_in_s,_p_and_d": {"r²SCAN": "0.009 0.014 0.008", "LAK": "0.007 0.013 0.011", "HSE06": "0.009 0.014 0.007"}, "isotropic_coupling_MHz": {"r²SCAN": 40.1, "LAK": 28.8, "HSE06": 38.1}, "principal_values_MHz": {"r²SCAN": [35.7, 38.2, 46.6], "LAK": [23.9, 26.7, 36.0], "HSE06": [33.8, 35.9, 44.5]}}, {"nucleus": "⁶⁷Zn of atom 61", "neighbours": "O at 2.05, 2.05, 2.06 and 2.37 Å; H at 1.68 Å; nearest metal Ga at 2.92 Å", "from_the_defect_Å": 1.68, "in_the_perfect_film": "O at 1.94, 1.99, 2.04, 2.12 and 2.44 Å; nearest metal Zn at 2.66 Å", "moved_from_there_Å": 0.34, "spin_in_s,_p_and_d": {"r²SCAN": "0.010 0.008 0.002", "LAK": "0.010 0.009 0.002", "HSE06": "0.009 0.007 0.001"}, "isotropic_coupling_MHz": {"r²SCAN": 45.3, "LAK": 44.6, "HSE06": 42.2}, "principal_values_MHz": {"r²SCAN": [43.6, 43.7, 48.5], "LAK": [42.9, 43.0, 48.0], "HSE06": [40.7, 40.8, 45.2]}}, {"nucleus": "¹¹⁵In of atom 15", "neighbours": "O at 2.07, 2.14, 2.14, 2.17, 2.23 and 2.57 Å; nearest metal Ga at 2.94 Å", "from_the_defect_Å": 5.16, "in_the_perfect_film": "O at 2.05, 2.14, 2.15, 2.17, 2.24 and 2.63 Å; nearest metal Ga at 2.94 Å", "moved_from_there_Å": 0.06, "spin_in_s,_p_and_d": {"r²SCAN": "0.003 0.001 0.000", "LAK": "0.003 0.002 0.000", "HSE06": "0.002 0.001 0.000"}, "isotropic_coupling_MHz": {"r²SCAN": 79.6, "LAK": 69.3, "HSE06": 67.3}, "principal_values_MHz": {"r²SCAN": [78.0, 78.1, 82.7], "LAK": [67.4, 67.5, 72.8], "HSE06": [65.7, 65.8, 70.3]}}], "ESR_pattern's_standard_deviation_mT": {"whole": {"r²SCAN": 115.2, "LAK": 118.6, "HSE06": 118.1}, "without_the_nucleus_that_adds_most": {"r²SCAN": 12.6, "LAK": 10.3, "HSE06": 10.5}}, "run_times": ["r²SCAN single point with spin, and hyperfine couplings, in VASP (171 atoms): 2,659 s on 16 vCPUs (AMD EPYC).", "LAK single point with spin, and hyperfine couplings, in VASP (171 atoms): 2,487 s on 16 vCPUs (AMD EPYC).", "HSE06 single point with spin, and hyperfine couplings, in VASP (171 atoms): 5,244 s on 32 vCPUs (AMD EPYC)."]}